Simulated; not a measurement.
{"formula": "TbFe4P12", "space_group": "Im-3", "property": "surface energy and work function", "of": {"face": "(2 1 1)", "terminations": ["P, with FeP2 (out of Fe2P2) at 0.94 Å and P at 1.42 Å beneath it as cut", "P, with Fe (out of Fe2P2) at 0.17 Å, P at 0.34 Å, P at 0.65 Å and P at 1.29 Å beneath it as cut"]}, "method": {"name": "r²SCAN on a slab", "program": "our DFT code", "known_error": "In our r²SCAN tests, work functions were 0.2 eV too low on average and up to 0.7 (37 faces of 16 crystals), and five elements' mean surface energies within 21% of measurement; compounds' are untested."}, "notes": ["The slab has no spin, so any moment that Fe would take up at the face is left out.", "The surface stress is rough: in our test on one face of a metal, it went from 0.8 to 1.9 N/m with the mesh and the thickness.", "The cut isn't flat, but goes round some atoms.", "The cut breaks 10.9 Fe–P (2.23 Å), 9.5 Tb–P (2.97 Å), 5.4 P–P (2.29 to 2.33 Å) and 5.4 Tb–Fe (3.36 Å) bonds per nm², for the two new faces together.", "The slab's two sides differ, so its energy and stress are their means, and any pair of numbers is in the order of the terminations.", "The slab is bare and stoichiometric. A learned potential (PET-OMat) chose its cut and starting positions, from which r²SCAN relaxed it, with its middle held. A reconstruction may have been missed, and no other thickness was tried.", "The remaining notes are on the crystal's structure and ground state.", "Tb is calculated as trivalent, with its 4f electrons held in the core, so their moment and levels are left out. Its PAW file is pslibrary's, regenerated with an added f projector that was set by agreement with VASP.", "r²SCAN puts the magnetic metals Cr, Fe and Co too low in energy beside many of their compounds, so one that has been made can seem unstable, most of all where that element is among its competing phases."], "structure": {"cell": {"a": 7.758}, "sites": [["Tb", "2a", 0, 0, 0], ["Fe", "8c", 0.25, 0.25, 0.25], ["P", "24g", 0, 0.15, 0.3522]], "relaxed_in": "r²SCAN", "starting_structure": "a calculated one from the Materials Project", "slab": {"atoms": 68, "thickness_A": 12.7, "surface_cell": {"a": 6.72, "b": 10.97, "gamma": 90.0}}}, "values": {"mean_surface_energy_J_per_m2": 1.86, "work_function_eV": [4.76, 4.74], "mean_tensile_surface_stress_averaged_over_directions_N_per_m": 0.1, "outer_atoms_move_out_from_slab_middle_A": [{"P": -0.15}, {"P": -0.19}]}, "ground_state": {"method": "r²SCAN", "program": "our DFT code", "energy_above_hull_meV_per_atom": 24, "magnetic_order_without_4f_moments": "none"}, "notes_on_the_results": {"notes": ["Another cut of this face gives 1.79 J/m², as the mean of its two sides."]}, "run_times": {"this_property": ["The learned potential PET-OMat, first guess at the structure, which DFT may not use (17 atoms): 12 s on 4 vCPUs (AMD EPYC).", "The learned potential PET-OMat, screening and relaxations of candidate slabs, 4 runs: from 59 s (at most 112 atoms, 1 face) to 3.2 min (at most 112 atoms, 7 faces) on 16 vCPUs, summing to 9.5 min.", "Our DFT code, r²SCAN relaxation in a fixed cell, 4 runs (cell with vacuum): from 45 s (34 atoms, 36 k-points, 6 steps) to 4.3 min (68 atoms, 24 k-points, 12 steps) on 16 vCPUs (AMD EPYC), summing to 9.2 min.", "Our DFT code, r²SCAN single point, 7 runs: from 47 s (17 atoms, 833 k-points) to 2.9 min (68 atoms, 45 k-points, cell with vacuum) on 16 vCPUs (AMD EPYC), summing to 11 min.", "Together these used 7.9 vCPU-hours.", "These runs were for 4 cuts of its faces together."]}}